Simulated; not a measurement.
{"formula": "Cu2FeSiS4", "space_group": "Pmn2_1", "property": "lattice thermal conductivity", "of": {"temperature_K": 300}, "method": {"name": "the phonons' Boltzmann equation with three-phonon, four-phonon and isotope scattering but none by spins, and wave-like tunnelling between branches, on forces from r²SCAN", "program": "The DFT code, phono3py 4.13 and FourPhonon 1.3, with our own scripts for the force constants", "known_error": "In our test of r²SCAN near 300 K on 44 crystals that are bonded in three dimensions, it lay typically 13% above single crystals' measured values and 50% above polycrystals', and one in ten was off by a factor of 2. None of those was a metal or a magnet, or held hydrogen."}, "notes": ["The crystal is taken as perfectly ordered, and any mixing of its elements on one kind of site, as in a solid solution, would usually lower the conductivity, and greatly if their masses differ widely.", "The conductivity is a mean over directions, for the perfect lattice as it is at 0 K, whether or not that survives to this temperature.", "The force constants were fitted to the forces in 46 randomly displaced supercells, with Born charges found by perturbation theory with PBEsol+U, on the crystal as relaxed in that, with a U of 3.5 eV on Fe.", "The strongest bonds set the cubic forces' share, which says little of a loosely held atom.", "The carriers' medians are weighted by the heat that each mode carries, and that of the free path needn't be the product of the other two. These medians follow whichever modes still carry the heat, so more scattering can raise them.", "Branches are counted from the lowest at each wavevector.", "The phonons' mesh has 441 wavevectors, and a listed mode's share of the heat is that of all its equivalent wavevectors together. The modes nearest Γ also stand for the longer waves that the mesh misses, so their shares, and those of the lowest frequencies, depend on the mesh.", "Tunnelling between branches is in the conductivity, and is left out of the shares of the heat and of the medians.", "The grains' walls are taken to scatter every phonon. The values by axis within one grain have the bulk crystal's tunnelling.", "An element's sites are numbered in the order in which the structure lists them.", "The heat capacity and the diffusivity too are the vibrations' alone.", "Wavevectors q are in the reciprocal axes of the conventional cell.", "The remaining notes are on the crystal's structure and ground state.", "r²SCAN can choose the wrong magnetic order, or give one to a crystal that really has none."], "caution": "The crystal's structure or ground state is in some doubt; see the notes after the results.", "values": {"conductivity_W_per_m_K": 6.0, "conductivity_by_axis_W_per_m_K": {"a": 5.8, "b": 5.7, "c": 6.5}, "isotopically_pure_conductivity_W_per_m_K": 6.0, "conductivity_in_100_nm_grains_W_per_m_K": 2.6, "conductivity_by_axis_within_one_100_nm_grain_W_per_m_K": {"a": 2.6, "b": 2.4, "c": 2.8}, "frequency_below_which_heat_is_carried_in_100_nm_grains_cm-1": {"50%": 52, "90%": 96}, "percent_of_heat_by_the_lowest_three_branches_in_100_nm_grains": 81, "lattice_thermal_diffusivity_mm2_per_s": 3.0, "isochoric_heat_capacity_MJ_per_m3_K": 2.03, "heat_carriers": {"median_free_path_nm": 150, "median_speed_km_per_s": 2.7, "median_lifetime_ps": 43, "percent_of_heat_capacity_that_carries_half_the_heat": 0.34}, "frequency_below_which_heat_is_carried_cm-1": {"50%": 42, "90%": 67}, "percent_of_heat_by_frequency_cm-1": {"0 to 20": 9, "20 to 30": 17, "30 to 40": 23, "40 to 50": 20, "50 to 60": 15, "60 to 70": 7, "70 to 80": 2, "80 to 90": 2, "over 90": 5}, "percent_of_heat_by_branch": {"1": 31, "2": 35, "3": 25, "4": 1, "5": 1, "6": 1, "7 to 48": 6}, "modes_that_carry_the_most_heat": [{"branch": 3, "at": "q = (1/7, 0, 0)", "equivalent_wavevectors": 2, "frequency_cm-1": 37, "speed_km_per_s": 5.4, "lifetime_ps": 80, "percent_of_heat": 4.6}, {"branch": 3, "at": "q = (0, 0, 1/9)", "equivalent_wavevectors": 2, "frequency_cm-1": 39, "speed_km_per_s": 6.2, "lifetime_ps": 60, "percent_of_heat": 4.1}, {"branch": 3, "at": "q = (1/7, 0, 1/9)", "equivalent_wavevectors": 4, "frequency_cm-1": 49, "speed_km_per_s": 5.2, "lifetime_ps": 41, "percent_of_heat": 3.7}, {"branch": 3, "at": "q = (0, 1/7, 0)", "equivalent_wavevectors": 2, "frequency_cm-1": 42, "speed_km_per_s": 5.3, "lifetime_ps": 47, "percent_of_heat": 3.2}, {"branch": 2, "at": "q = (1/7, 0, 1/9)", "equivalent_wavevectors": 4, "frequency_cm-1": 30, "speed_km_per_s": 3.2, "lifetime_ps": 97, "percent_of_heat": 3.2}, {"branch": 2, "at": "q = (1/7, 1/7, 1/9)", "equivalent_wavevectors": 8, "frequency_cm-1": 36, "speed_km_per_s": 3.0, "lifetime_ps": 54, "percent_of_heat": 3.1}, {"branch": 3, "at": "q = (0, 1/7, 1/9)", "equivalent_wavevectors": 4, "frequency_cm-1": 53, "speed_km_per_s": 5.2, "lifetime_ps": 29, "percent_of_heat": 2.9}, {"branch": 2, "at": "q = (0, 0, 1/9)", "equivalent_wavevectors": 2, "frequency_cm-1": 16, "speed_km_per_s": 2.7, "lifetime_ps": 220, "percent_of_heat": 2.8}], "heat_capacity_weighted_anharmonic_linewidth_percent_of_frequency": 2.2, "cubic_forces_at_classical_thermal_displacements_percent_of_harmonic": 20, "four_phonon_percent_of_heat_carrying_phonons_scattering": 11, "tunnelling_percent_of_conductivity": 3}, "structure": {"cell": {"a": 7.388, "b": 6.343, "c": 6.108}, "sites": [["Cu", "4b", 0.2483, 0.1738, 0], ["Fe", "2a", 0, 0.3441, 0.488], ["Si", "2a", 0, 0.6705, 0.9897], ["S", "2a", 0, 0.3521, 0.8716], ["S", "2a", 0, 0.6788, 0.3421], ["S", "4b", 0.2371, 0.8321, 0.8726]], "relaxed_in": "r²SCAN", "starting_structure": "a calculated one from the Materials Project"}, "ground_state": {"method": "r²SCAN", "program": "dft", "energy_above_hull_meV_per_atom": 0, "magnetic_order": "antiferromagnetic"}, "notes_on_the_results": {"notes": ["The forces are those of the antiferromagnetic state that was calculated, at 0 K. Its spins then have less symmetry than the crystal, so the fit averages the force constants over their domains, and misses the harmonic forces by 0.6%. Heat that the spins carry is left out, and so is their scattering of phonons. That scattering would lower the lattice's part, above all where the spins are disordered. In our test at 300 K, MnF₂, MnO and MnTe, and NiO and Fe₂O₃ with a U, came out at 0.7 to 1.4 times their measured conductivities, but Cr₂O₃ at 3.4 times.", "The conductivity would be 13% higher without four-phonon scattering, and unchanged in the relaxation-time approximation.", "Our own correction for the longest sound waves, which phono3py's mesh samples poorly, gives 20% of the conductivity.", "Tunnelling isn't calculated again for the mean values without four-phonon scattering, with one isotope of each element and in grains, but is held at 0.16 W/(m K).", "By the fitted force constants, the lowest optical mode at Γ is 66 cm⁻¹, moving the atoms mostly along a, with 77% of its kinetic energy on Cu and 22% on S (11% on S1); and the lowest mode of the waves that double the cell, at q = (0, 1/2, 0), is 55 cm⁻¹, moving the atoms mostly along a, with 48% of its kinetic energy on Cu, 31% on S (13% on S3) and 14% on Fe.", "A separate calculation of its harmonic spectrum, by frozen waves, found no imaginary mode at its own wavevectors.", "The remaining notes are on the crystal's structure and ground state.", "Without a U, the gap in r²SCAN of a compound with moments on an open d shell can be several times too narrow."]}, "run_times": {"this_property": ["Drawing of randomly displaced supercells: 3 s on 4 vCPUs (AMD EPYC).", "r²SCAN single point, 50 runs (spin-polarised): from 47 s (96 atoms, 4 k-points) to 9.0 min (160 atoms, 12 k-points) on 16 vCPUs (AMD EPYC), summing to 1.8 h.", "PBEsol+U single point, 2 runs (32 atoms, 16 k-points, spin-polarised): 37 to 47 s each on 4 vCPUs (AMD EPYC).", "PBEsol+U single point (32 atoms, 75 k-points, spin-polarised): 48 s on 16 vCPUs (AMD EPYC).", "PBEsol+U search for the lowest filling of the orbitals (32 atoms, 9 k-points, spin-polarised, light settings): 2.0 min on 4 vCPUs (AMD EPYC).", "PBEsol+U relaxation (32 atoms, 16 k-points, spin-polarised, 6 steps): 24 s on 16 vCPUs (AMD EPYC).", "PBEsol+U single point with band energies, 3 runs (32 atoms, 75 k-points, spin-polarised): from 44 s (bands at 10 k-points) to 2.0 min (bands at 68 k-points) on 16 vCPUs (AMD EPYC), summing to 4.0 min.", "PBEsol+U DFPT permittivity and Born charges with their ground state (32 atoms, 48 k-points, 6×6×6 k-mesh for the field's response in a reduced basis, spin-polarised): 32 min on 32 vCPUs (Intel Xeon).", "phono3py and FourPhonon, phonon Boltzmann transport with three-phonon scattering and randomly sampled four-phonon processes, after a fit of force constants to given forces (16 atoms, 441 three-phonon q-points): 2.7 min on 16 vCPUs (Intel Xeon).", "Together these used 48 vCPU-hours."]}}